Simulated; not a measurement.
{"title": "AsCl₃(g) → AsCl₂* + Cl*, at the two atoms of one dimer (bare Si and bare Si) on otherwise Cl-covered Si(001)-2×1", "sort": "dissociative adsorption", "process": "epitaxy on Si from the vapour, or its doping, pretreatment or contamination", "equation": "AsCl₃(g) → AsCl₂* + Cl*", "surface": "Cl-covered Si(001)-2×1: rows of dimers, eight to a cell. Each dangling bond bears Cl, except at the reacting site. The site is the two atoms of one dimer (Si and Si), which are bare. What it costs to uncover a site isn't counted. In the equation, * marks a group on the surface.", "molecules": ["arsenic trichloride"], "series": [{"series": "dissociative adsorption, as the reaction changes (crystal: Si; face: (001)-2×1; cover of the other sites: Cl; at the two atoms of one dimer (bare Si and bare Si))", "what_changes": "the reaction", "here": "AsCl₃(g) → AsCl₂* + Cl*"}, {"series": "dissociative adsorption, as the cover of the other sites changes (reaction: AsCl₃(g) → AsCl₂* + Cl*; crystal: Si; face: (001)-2×1; at the two atoms of one dimer (bare Si and bare Si))", "what_changes": "the cover of the other sites", "here": "Cl"}], "method": {"slab": "The slab has 7 atomic layers, and was built at the bulk's r²SCAN+rVV10 lattice constants. Its lowest two layers are held, as is the underside's ending of H. The top's reconstruction and cover were chosen, and weren't tested against others. For this record DFT relaxed all but the 64 held atoms of the slab's 158 (Si₁₁₂H₃₂Cl₁₄), in a periodic cell of 15.37 by 15.37 Å at 90° (2.36 nm²) that is 27.5 Å high.", "dft": "Plane-wave PAW DFT in our DFT code, with a cutoff of 510 eV (around which the plane waves fade out), the single k-point (0.25, 0.25), Gaussian smearing of 0.02 eV and a dipole correction. Each gas is one molecule in a box, at the same cutoff. Structures were converged on r²SCAN+rVV10's own forces, to 0.03 eV/Å unless a doubt says otherwise, by our optimiser, in which a learned potential only chooses the next point. Each energy is then a single point with a search for lower electronic states, magnetic ones included. The values in HSE06-D3(BJ), rev-vdW-DF2 and RPBE are such single points on r²SCAN+rVV10's structures, and not those methods' own minima or saddles. RPBE has no dispersion term, so can put a state that dispersion binds, as it does a large adsorbed molecule, far too high.", "search": "Paths were searched with the potential PET-MAD (PET-MAD-S 1.6, learned from r²SCAN without spin), with D3(BJ) added. From 2 choices of reacting atoms it relaxed 137 poses with the bonds half made, tried to climb from 18 of them to saddles, and drove the bonds from 10 other starts, and found 7 paths, repeats included. One of the lowest paths was then tried in DFT. A lower path, or another reaction altogether, may exist. Any barrier between the gas and the path's start wasn't searched for in DFT.", "clusters": "A value “on a cluster” is the slab's in HSE06-D3(BJ), plus the named method's less HSE06-D3(BJ)'s on H12AsCl3Si9, which is cut from each structure around the reacting atoms, with H on its 12 cut bonds. A gas is its own cluster. Those runs are our DFT code's, all-electron and scalar-relativistic, with the functionals in x2c-TZVPPall with added diffuse functions, and with no counterpoise correction. Whatever the cluster leaves out, such as most of a molecule's binding by dispersion, stays the hybrid's. As a test of the cut, the change from r²SCAN+rVV10 to HSE06-D3(BJ) in the reaction energy differs by 0.07 eV between cluster and slab, or 2% of that value.", "zero_point_terms": "They are harmonic, from the vibrations of 10 atoms at and around the reacting bonds, with all the others held. Each is for r²SCAN+rVV10's own states, and needn't suit a method whose value is between others."}, "known_errors": ["This sort of step missed our check against measurements. Against 3 measured activation energies of hydrides' and HCl's sticking on Si(001) and Ge(001), with zero-point terms added and the lowest of our mechanisms for each, r²SCAN+rVV10 was off by 0.33 eV on average (98% of their mean size), and too low in each. On the same structures the error was 0.26 eV (77%) in HSE06-D3(BJ), 0.21 eV (62%) in rev-vdW-DF2, 0.19 eV (57%) in RPBE. An apparent activation energy of sticking is only a rough measure of the saddle's energy from the gas.", "In 94 random steps of this kind, a second search with two to four times the tries found a path more than 0.1 eV lower, or one with no barrier, in 6, where barriers averaged 1.0 eV. Six slower ones hadn't ended, and neither search can find a mechanism that wasn't among its routes.", "On our structures, mostly of non-metals, VASP's single points repeated 133 of r²SCAN+rVV10's barriers to 0.008 eV on average (1% of their mean size), and 159 reaction energies to 0.012 eV (1%). A finer k-mesh moved such values by under 0.01 eV on average (under 1%), and by 0.17 eV at most.", "Energies are electronic ones, extrapolated to no smearing, with no zero-point, thermal or entropy terms and no spin–orbit coupling. They hold for this slab and coverage, and the slab's size wasn't varied for this case."], "reacting_bonds": {"site_and_mechanism": "AsCl₂ goes to a surface Si atom and Cl to the other", "bonds_to_form": ["As159–Si12", "Cl160–Si11"], "bonds_to_break": ["As159–Cl160"]}, "outcome": "No barrier was found along this path. DFT followed it downhill to the reacted state. It starts 0.24 eV below the reactants apart, with the gas's nearest atom 3.7 Å from one of the surface's.", "values": [{"quantity": "barrier from the path's start to its end", "definition": "No saddle was found, in r²SCAN+rVV10. The other methods didn't test that.", "eV": {"r²SCAN+rVV10": 0.0}}, {"quantity": "reaction energy", "definition": "The energy of the path's end less that of the reactants apart. It's negative where the step releases energy. The product is the minimum in which this path ends, and may not be the lowest.", "eV": {"r²SCAN+rVV10": -2.82, "HSE06-D3(BJ)": -3.0, "rev-vdW-DF2": -2.54, "RPBE": -1.43, "ωB97M-V on a cluster": -2.94}, "agreement": "The slab's 3 methods with dispersion agree on the sign, and span 0.46 eV, or 16% of r²SCAN+rVV10's value. RPBE, without dispersion, has the same sign as r²SCAN+rVV10.", "zero_point_term_to_add_eV": {"r²SCAN+rVV10": 0.05}}], "notes": ["HSE06-D3(BJ)'s values, and those on a cluster that build on them, are less sure, since the program warned of the surface before the step (dispersion reference change)."], "states": {"about": "All of these are r²SCAN+rVV10's, unless a key names another method. An atom's number is its place in the cell, and a bonded neighbour is any atom within about 1.3 times the sum of the covalent radii, which at a saddle can be a mere contact. Energies count from the surface before the step, with any arriving gas far away. Bader's charges are left out where their basins were doubtful, and on a slab with covalent bonds between like atoms, where their signs can mislead. Löwdin's are on another scale, and are too positive by the electrons that their orbitals miss, as their mean shows. A slab's gap and edges are those of the whole thin slab at its k-points, surface states and underside included, so they aren't the material's own. Those points omit Γ, so they can overstate even the slab's gap, and serve only to compare states. Where a molecule has no bound empty level, its LUMO is a state of its box. The dipole is the whole cell's, and is positive where its positive end is on top.", "in_order": [{"state": "the surface before the step", "is": "a minimum", "bonded_neighbours_Å": {"Si11": "Si12 2.30, Si27 2.38, Si23 2.38", "Si12": "Si11 2.30, Si28 2.33, Si24 2.33"}, "loewdin_charges_e": {"Si11": -0.08, "Si12": 0.24, "mean of all atoms": 0.04}, "gap_eV": {"r²SCAN+rVV10": 1.18, "HSE06-D3(BJ)": 1.57}, "band_edges_from_the_vacuum_eV": {"r²SCAN+rVV10": {"highest_filled": -6.08, "lowest_empty": -4.9}, "HSE06-D3(BJ)": {"highest_filled": -6.34, "lowest_empty": -4.77}}, "dipole_e_Å": -1.12}, {"state": "the arriving gas", "is": "a molecule of AsCl₃", "lengths_Å": {"As159–Cl160": 2.18}, "bonded_neighbours_Å": {"As159": "Cl160 2.18, Cl161 2.18, Cl162 2.18", "Cl160": "As159 2.18"}, "loewdin_charges_e": {"As159": 0.83, "Cl160": -0.2, "mean of all atoms": 0.06}, "homo_lumo_gap_eV": {"r²SCAN+rVV10": 5.17, "HSE06-D3(BJ)": 5.93}}, {"state": "the path's start", "is": "no minimum, but the point from which DFT's free relaxation began, as the potential's search placed it", "energy_eV": -0.24, "lengths_Å": {"As159–Si12": 4.37, "Cl160–Si11": 4.61, "As159–Cl160": 2.18}}, {"state": "the path's end", "is": "a minimum", "energy_eV": -2.82, "lengths_Å": {"As159–Si12": 2.47, "Cl160–Si11": 2.06, "As159–Cl160": 4.64}, "bonded_neighbours_Å": {"Si11": "Cl160 2.06, Si27 2.36, Si23 2.36, Si12 2.44", "Si12": "Si24 2.37, Si28 2.38, Si11 2.44, As159 2.47", "As159": "Cl161 2.18, Cl162 2.18, Si12 2.47", "Cl160": "Si11 2.06"}, "loewdin_charges_e": {"Si11": 0.4, "Si12": 0.05, "As159": 0.55, "Cl160": -0.19, "mean of all atoms": 0.04}, "gap_eV": {"r²SCAN+rVV10": 1.83, "HSE06-D3(BJ)": 2.3}, "dipole_e_Å": -1.24}]}, "structures": {"about": "Positions in Å of the reacting groups and the atoms that hold them, with the vacuum along +z. The slab is periodic in its plane, so two bonded atoms may be printed a cell apart. The minima and saddles are r²SCAN+rVV10's.", "the path's start": "Si11 8.77 7.69 14.56; Si12 10.97 7.69 15.24; Si23 7.78 5.73 13.77; Si24 11.42 5.83 13.81; Si27 7.78 9.65 13.77; Si28 11.42 9.54 13.81; As159 10.96 7.84 19.60; Cl160 9.08 8.78 19.03; Cl161 11.63 9.28 21.09; Cl162 10.19 6.30 20.94", "the path's end": "Si11 8.37 7.69 15.00; Si12 10.81 7.65 15.09; Si23 7.79 5.76 13.77; Si24 11.42 5.78 13.76; Si27 7.80 9.60 13.76; Si28 11.45 9.60 13.88; As159 11.98 7.07 17.19; Cl160 7.41 7.74 16.82; Cl161 12.43 9.06 17.96; Cl162 10.24 6.61 18.43"}, "run_times": ["relaxations with the learned potential PET-MAD and D3(BJ) (158 atoms): 107 s on 8 vCPUs (AMD EPYC).", "search for the step's paths with the learned potential PET-MAD and D3(BJ) (162 atoms): 4,356 s on 16 vCPUs (AMD EPYC).", "r²SCAN+rVV10 relaxation in our DFT code, with the learned potential PET-MAD choosing the steps, 2 runs (158 to 162 atoms): 74 to 165 s each on 16 vCPUs (AMD EPYC).", "r²SCAN+rVV10 single point in our DFT code, with a search for lower electronic states, 4 runs (158 to 162 atoms): 103 to 232 s each on 16 vCPUs (AMD EPYC, Intel Xeon).", "r²SCAN+rVV10 relaxation of a molecule in our DFT code, with the learned potential PET-MAD choosing the steps (4 atoms): 27 s on 8 vCPUs (AMD EPYC).", "r²SCAN+rVV10 single point of a molecule in our DFT code, with a search for lower electronic states (4 atoms): 27 s on 8 vCPUs (AMD EPYC).", "r²SCAN+rVV10 search for saddles and their ends in our DFT code, with the learned potential PET-MAD choosing the steps (162 atoms): 371 s on 16 vCPUs (AMD EPYC).", "rev-vdW-DF2 single point of a molecule in our DFT code, with a search for lower electronic states (4 atoms): 19 s on 8 vCPUs (AMD EPYC).", "RPBE single point of a molecule in our DFT code, with a search for lower electronic states (4 atoms): 6 s on 8 vCPUs (AMD EPYC).", "HSE06-D3(BJ) single point of a molecule in our DFT code, with a search for lower electronic states (4 atoms): 12 s on 8 vCPUs (AMD EPYC).", "rev-vdW-DF2 single point in our DFT code, with a search for lower electronic states, 2 runs (158 to 162 atoms): 73 to 173 s each on 16 vCPUs (AMD EPYC, Intel Xeon).", "RPBE single point in our DFT code, with a search for lower electronic states, 2 runs (158 to 162 atoms): 55 to 59 s each on 16 vCPUs (AMD EPYC).", "HSE06-D3(BJ) single point in our DFT code, with a search for lower electronic states, 2 runs (158 to 162 atoms): 26 to 27 s each on one H200.", "r²SCAN+rVV10 force constants by finite differences in our DFT code, 2 runs (158 to 162 atoms): 429 to 684 s each on 16 vCPUs (AMD EPYC).", "r²SCAN+rVV10 force constants by finite differences in our DFT code (4 atoms): 64 s on 8 vCPUs (AMD EPYC).", "single points of a molecule or a capped cluster in HSE06-D3(BJ), ωB97M-V, r²SCAN+rVV10, in a triple-zeta basis, in our DFT code, 3 runs (4 to 25 atoms): 5 to 23 s each on 8 vCPUs (AMD EPYC)."]}